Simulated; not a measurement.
{"formula": "Ba3Bi2O6", "space_group": "I4/mmm", "property": "elastic stiffness", "method": {"name": "r²SCAN, from the stresses under strains of about 1% with the atoms relaxed, at 0 K", "program": "dft", "known_error": "In our tests of r²SCAN on semiconductors and insulators without moments, the bulk modulus was typically 6% from the measured one (167 crystals), and the shear modulus 4%, mostly too high (57)."}, "notes": ["The constants are the independent ones, in Voigt's notation, with x along a and y in the plane of a and b.", "The first three moduli are a polycrystal's, as Hill's means of Reuss's and Voigt's bounds, and they give the sound speeds and the Debye temperature. The hydrostatic bulk modulus is a single crystal's, in the limit of zero pressure. The minimum conductivity is Cahill's estimate of what vibrations alone would carry in the same solid fully disordered, at high temperature, and isn't the crystal's.", "An elastically stable crystal can still have unstable vibrations.", "The values leave out spin–orbit coupling."], "caution": "Some of these results are doubtful; see the notes after them.", "structure": {"cell": {"a": 4.569, "c": 20.377}, "sites": [["Ba", "2a", 0, 0, 0], ["Ba", "4e", 0, 0, 0.1808], ["Bi", "4e", 0, 0, 0.4067], ["O", "4e", 0, 0, 0.3041], ["O", "8g", 0, 0.5, 0.0927]], "relaxed_in": "r²SCAN", "starting_structure": "a calculated one, made by putting other elements into a structure from the Materials Project or the Crystallography Open Database and relaxing it with the learned potential PET-OMat"}, "values": {"bulk_modulus_GPa": 77.9, "shear_modulus_GPa": 32.4, "young_modulus_GPa": 85.4, "poisson_ratio": 0.32, "elastically_stable": true, "elastic_constants_GPa": {"C11": 168, "C12": 42.7, "C13": 35.5, "C33": 141, "C44": 15.0, "C66": 41.8}, "density_g_per_cm3": 7.23, "hydrostatic_bulk_modulus_GPa": 77.5, "bulk_modulus_bounds_GPa": [77.5, 78.2], "shear_modulus_bounds_GPa": [26.3, 38.6], "universal_anisotropy_index": 2.4, "bulk_over_shear_modulus": 2.4, "young_moduli_along_x_y_z_GPa": [152, 152, 129], "linear_compressibilities_along_x_y_z_per_TPa": [3.89, 3.89, 5.13], "longitudinal_sound_speed_km_per_s": 4.09, "transverse_sound_speed_km_per_s": 2.12, "mean_sound_speed_km_per_s": 2.37, "debye_temperature_K": 263, "minimum_lattice_thermal_conductivity_W_per_m_K": 0.64}, "ground_state": {"method": "r²SCAN", "program": "dft", "energy_above_hull_meV_per_atom": 42, "magnetic_order": "none"}, "notes_on_the_results": {"notes": ["The crystal is so anisotropic that its polycrystal's shear modulus, and what follows from that, is only a rough guide.", "The remaining notes are on the crystal's structure and ground state.", "The crystal lies 42 meV per atom above another structure of this formula, one built by analogy with a form of Ba₃Sb₂O₆, in space group P-1.", "At its size, the gap in r²SCAN is typically 20 to 40% too narrow, by our tests, and can be under half the real one."]}, "run_times": {"this_property": ["r²SCAN relaxation in a fixed cell for the elastic constants, 5 runs (11 atoms, 243 k-points): from 11 s (4 steps) to 25 s (6 steps) on 16 vCPUs (AMD EPYC), summing to 91 s.", "r²SCAN single point for the elastic constants (11 atoms, 243 k-points): 9 s on 4 vCPUs (AMD EPYC).", "Together these used 25 vCPU-minutes."]}}